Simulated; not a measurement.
{"formula": "P2Te", "space_group": "C2/m", "property": "optical response and colour of a metal", "method": {"name": "r²SCAN+rVV10", "program": "dft", "known_error": "In our tests on 21 metals, its reflectance near 633 nm missed the measured one by 4 percentage points in the median, but by 19 to 28 in copper, TiN and AuAl₂, and in an earlier test by 38 in VN."}, "notes": ["The spectrum is that of independent particles, without local fields or spin–orbit coupling. The free electrons' damping isn't calculated, but taken as 0.1 eV. The transitions between bands are smeared by 0.1 eV, and their lifetimes, which would smooth peaks and dips, are left out.", "A reflectance is a flat surface's at normal incidence, and the colour is that of its mirror reflection in daylight. They and ε are means over polarisations. The film is free-standing and has that mean ε, and the sunlight is AM1.5G. The sphere is far smaller than the wavelength, and a value for a range is a mean over photon energy. The dip is the lowest clear local minimum from 390 to 750 nm, and its place is only rough.", "Local fields would change ε most for light polarised perpendicular to its chains.", "The lowest plasmon is taken as the first energy at which ε₁ rises through zero with an ε₂ under 2, or under 5 if that zero is sharp. The strongest peak of energy loss can lie far higher. Over 8 eV ε₁ often grazes zero, so the plasmon can be many eV wide, and another zero could have counted. Its energy hasn't been tested against measurement."], "values": {"unscreened_plasma_energy_of_free_electrons_eV": 4.08, "least_unscreened_plasma_energy_over_polarisations_eV": 1.94, "polarisation_of_plasmon_and_onset": "in the direction in which the crystal conducts best", "lowest_plasmon_eV": 18.21, "interband_onset_eV": null, "reflectance_percent": {"450 nm": 37, "550 nm": 37, "633 nm": 40, "650 nm": 41}, "permittivity_at_633_nm": {"ε1": 6.7, "ε2": 7.5}, "dip_in_reflectance": {"wavelength_nm": 530, "reflectance_percent": 36}, "interband_ε2": {"0.5 eV": 20, "0.75 eV": 15, "1 eV": 12, "1.25 eV": 8.8, "1.5 eV": 8.5, "2 eV": 7.4, "3 eV": 11, "5 eV": 14}, "colour_CIELAB": {"L*": 68, "a*": 3, "b*": 0, "C*": 3}, "sunlight_absorbed_by_an_opaque_piece_percent": 55, "daylight_through_a_10_nm_film_percent": 42, "width_of_hyperbolic_range_eV": 1.15, "absorption_of_a_small_sphere_in_water_um2_per_um3": {"400 to 700 nm": 14, "700 to 1350 nm": 5.5}, "mean_interband_ε2_from_800_to_2500_nm": 12}, "structure": {"cell": {"a": 11.075, "b": 3.217, "c": 9.681, "beta": 123.74}, "sites": [["P", "4i", 0.1202, 0, 0.0564], ["P", "4i", 0.3026, 0, 0.7573], ["Te", "4i", 0.474, 0, 0.6624]], "relaxed_in": "r²SCAN+rVV10", "starting_structure": "a calculated one from the Alexandria database"}, "ground_state": {"method": "r²SCAN+rVV10", "program": "dft", "energy_above_hull_meV_per_atom": 95, "magnetic_order": "none"}, "notes_on_the_results": {"notes": ["The free electrons' plasma energy is 4.08 eV (6.0 along b, 3.1 at 4° from c and 1.9 nearly perpendicular to the bc plane). The plasmon is given for light polarised in the direction in which the crystal conducts best. That polarisation's ε₁ first rises through zero at 2.25 eV, but with an ε₂ of 5.9 that is too damped to count as a plasmon. The lowest zero that is sharp, or has little loss, is the plasmon at 18.21 eV.", "Up to 8 eV, the mean ε₂ of the transitions between bands has local peaks of 13 at 3.4 eV and 14 at 5.0 eV. For light polarised in the direction in which the crystal conducts best, the ε₂ of the transitions between bands is already over 1 at 0.3 eV, the lowest energy that is looked at, so no onset is given. A clear window, in which it stays under 1 just above the plasmon, is looked for only where the plasmon lies under 5 eV.", "At 633 nm, by axis, ε is −3.3 + 6.7i along b, 10 + 6.0i at 16° from a and 13 + 9.8i at 18° from c. Depending on the polarisation, the reflectance runs from 32 to 49%, a contrast of 17 points.", "Between 0.5 and 5 eV, a small sphere of it in water absorbs with its most prominent peak at 2.16 eV, where its cross-section for each volume is 15 μm² per μm³ and ε is −1.1 + 6.2i for the polarisation that absorbs most. By 5 eV that cross-section has risen further, to 39. The sphere's plasmon needs ε₁ near −3.5 and a small ε₂.", "From 0.62 eV to 1.77 eV the crystal is hyperbolic: ε₁ is negative for one polarisation and positive for another, and in both larger in size than ε₂. The loss matters least at 1.20 eV, where ε is −25 + 15i along b and 12 + 6.4i at 20° from a. Its lower end is set by the positive ε₁, and just beyond it ε is 6.4 + 6.6i nearly perpendicular to the bc plane. Its upper end is set by the negative ε₁, and just beyond it ε is −6.7 + 6.9i along b."]}, "run_times": {"this_property": ["r²SCAN+rVV10 single point with independent-particle optics (6 atoms, 480 k-points, 240-point k-mesh for the optics, 68 bands, k·p interpolation between the k-points): 20 s on 16 vCPUs (AMD EPYC)."]}}